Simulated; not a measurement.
{"formula": "Rb2PtSe2", "space_group": "Immm", "property": "lattice thermal conductivity", "of": {"temperature_K": 300}, "method": {"name": "the phonons' Boltzmann equation with three-phonon, four-phonon and isotope scattering, and wave-like tunnelling between branches, on forces from r²SCAN+rVV10", "program": "The DFT code, phono3py 4.13 and FourPhonon 1.3, with our own scripts for the force constants", "known_error": "In our test of r²SCAN near 300 K on 44 crystals that are bonded in three dimensions, it lay typically 13% above single crystals' measured values and 50% above polycrystals', and one in ten was off by a factor of 2."}, "notes": ["The crystal is taken as perfectly ordered, and any mixing of its elements on one kind of site, as in a solid solution, would usually lower the conductivity, and greatly if their masses differ widely.", "The conductivity is a mean over directions, for the perfect lattice as it is at 0 K, whether or not that survives to this temperature.", "The force constants were fitted to the forces in 138 randomly displaced supercells, with Born charges found by perturbation theory with r²SCAN.", "The strongest bonds set the cubic forces' share, which says little of a loosely held atom.", "The carriers' medians are weighted by the heat that each mode carries, and that of the free path needn't be the product of the other two. These medians follow whichever modes still carry the heat, so more scattering can raise them.", "The carriers' speed along a direction is only its part that way, and the figures that name no direction are of the mean.", "Branches are counted from the lowest at each wavevector.", "The phonons' mesh has 2,394 wavevectors, and a listed mode's share of the heat is that of all its equivalent wavevectors together. The modes nearest Γ also stand for the longer waves that the mesh misses, so their shares, and those of the lowest frequencies, depend on the mesh.", "Tunnelling between branches is in the conductivity, and is left out of the shares of the heat and of the medians.", "Wavevectors q are in the reciprocal axes of the conventional cell.", "The values leave out spin–orbit coupling.", "The remaining notes are on the crystal's structure and ground state.", "The gap in r²SCAN+rVV10 is typically 20 to 30% too narrow, by our tests."], "caution": "The crystal's structure or ground state is in some doubt; see the notes after the results.", "values": {"conductivity_W_per_m_K": 2.7, "conductivity_by_axis_W_per_m_K": {"a": 5.1, "b": 1.5, "c": 1.6}, "isotopically_pure_conductivity_W_per_m_K": 2.8, "conductivity_in_100_nm_grains_W_per_m_K": 2.0, "conductivity_by_axis_within_one_100_nm_grain_W_per_m_K": {"a": 3.8, "b": 0.97, "c": 1.1}, "frequency_below_which_heat_is_carried_in_100_nm_grains_cm-1": {"50%": 51, "90%": 110}, "percent_of_heat_by_the_lowest_three_branches_in_100_nm_grains": 59, "lattice_thermal_diffusivity_mm2_per_s": 2.0, "isochoric_heat_capacity_MJ_per_m3_K": 1.4, "heat_carriers": {"median_free_path_nm": 19, "median_speed_km_per_s": 1.8, "median_lifetime_ps": 9.4, "percent_of_heat_capacity_that_carries_half_the_heat": 2.1}, "heat_carriers_along_the_best_direction": {"median_speed_km_per_s": 1.9, "median_lifetime_ps": 7.5, "percent_of_heat_capacity_that_carries_half_the_heat": 2.1}, "heat_carriers_along_the_worst_direction": {"median_speed_km_per_s": 1.1, "median_lifetime_ps": 13, "percent_of_heat_capacity_that_carries_half_the_heat": 0.5}, "frequency_below_which_heat_is_carried_cm-1": {"50%": 41, "90%": 93}, "percent_of_heat_by_frequency_cm-1": {"0 to 20": 22, "20 to 40": 26, "40 to 60": 21, "60 to 80": 15, "80 to 100": 7, "100 to 120": 2, "120 to 140": 3, "over 140": 3}, "percent_of_heat_by_branch": {"1": 22, "2": 22, "3": 25, "4": 6, "5": 4, "6": 6, "7 to 15": 15}, "modes_that_carry_the_most_heat": [{"branch": 3, "at": "q = (1/19, 0, 0)", "equivalent_wavevectors": 2, "frequency_cm-1": 20, "speed_km_per_s": 4.2, "lifetime_ps": 130, "percent_of_heat": 3.8}, {"branch": 3, "at": "q = (1/19, 0, 1/7)", "equivalent_wavevectors": 4, "frequency_cm-1": 21, "speed_km_per_s": 3.8, "lifetime_ps": 69, "percent_of_heat": 2.9}, {"branch": 1, "at": "q = (0, 1/9, 1/7)", "equivalent_wavevectors": 4, "frequency_cm-1": 11, "speed_km_per_s": 1.6, "lifetime_ps": 340, "percent_of_heat": 2.5}, {"branch": 3, "at": "q = (0, 1/9, 0)", "equivalent_wavevectors": 2, "frequency_cm-1": 14, "speed_km_per_s": 2.7, "lifetime_ps": 150, "percent_of_heat": 1.9}, {"branch": 3, "at": "q = (0, 0, 1/7)", "equivalent_wavevectors": 2, "frequency_cm-1": 14, "speed_km_per_s": 2.9, "lifetime_ps": 120, "percent_of_heat": 1.8}, {"branch": 2, "at": "q = (1/19, 0, 2/7)", "equivalent_wavevectors": 4, "frequency_cm-1": 21, "speed_km_per_s": 2.9, "lifetime_ps": 82, "percent_of_heat": 1.6}, {"branch": 2, "at": "q = (1/19, 0, 1/7)", "equivalent_wavevectors": 4, "frequency_cm-1": 14, "speed_km_per_s": 2.4, "lifetime_ps": 94, "percent_of_heat": 1.5}, {"branch": 2, "at": "q = (1/19, 1/9, 0)", "equivalent_wavevectors": 4, "frequency_cm-1": 13, "speed_km_per_s": 1.9, "lifetime_ps": 140, "percent_of_heat": 1.4}], "heat_capacity_weighted_anharmonic_linewidth_percent_of_frequency": 1.8, "cubic_forces_at_classical_thermal_displacements_percent_of_harmonic": 21, "four_phonon_percent_of_heat_carrying_phonons_scattering": 12, "tunnelling_percent_of_conductivity": 3}, "structure": {"cell": {"a": 3.78, "b": 7.55, "c": 10.059}, "sites": [["Rb", "4i", 0, 0, 0.3031], ["Pt", "2b", 0, 0.5, 0.5], ["Se", "4g", 0, 0.215, 0]], "relaxed_in": "r²SCAN+rVV10", "starting_structure": "a calculated one from the Materials Project"}, "ground_state": {"method": "r²SCAN+rVV10", "program": "dft", "energy_above_hull_meV_per_atom": 0, "magnetic_order": "none"}, "notes_on_the_results": {"notes": ["The conductivity would be 15% higher without four-phonon scattering, and 3% lower in the relaxation-time approximation.", "Our own correction for the longest sound waves, which phono3py's mesh samples poorly, gives 9% of the conductivity.", "The grains' walls are taken to scatter every phonon. The conductivity in grains includes 0.07 W/(m K) of tunnelling, which was calculated again with the walls' scattering added to the modes' widths. The values by axis within one grain include tunnelling.", "By the fitted force constants, the lowest optical mode at Γ is 52 cm⁻¹, with 50% of its kinetic energy on Rb and 50% on Se; and the lowest mode of the waves that double the cell, at the zone-boundary point q = (0, 0, 1), is 25 cm⁻¹, moving the atoms mostly along a, with 40% of its kinetic energy on Pt, 35% on Se and 26% on Rb. Under 40 cm⁻¹ the fit can be off by tens of cm⁻¹, and can hide a weak instability. A mode can be low because its atoms are heavy, so these shares needn't show which atom is held most loosely.", "A separate calculation of its harmonic spectrum, by frozen waves, found no imaginary mode at its own wavevectors.", "The remaining notes are on the crystal's structure and ground state.", "Learned potentials relaxed some other structures of this formula and put them higher, and DFT didn't calculate them, so one may still be lower."]}, "run_times": {"this_property": ["Drawing of randomly displaced supercells: 1 s on 4 vCPUs (AMD EPYC).", "r²SCAN+rVV10 single point, 62 runs: from 15 s (20 atoms, 12 k-points) to 27 s (30 atoms, 6 k-points) on 4 vCPUs (AMD EPYC), summing to 21 min.", "r²SCAN+rVV10 single point, 80 runs: from 8 s (20 atoms, 18 k-points) to 27 s (30 atoms, 3×3×3 k-mesh) on 16 vCPUs (AMD EPYC), summing to 15 min.", "r²SCAN DFPT permittivity and Born charges with their ground state (5 atoms, 135 k-points, further k-points of its own for the field's response): 16 s on 16 vCPUs (AMD EPYC).", "phono3py and FourPhonon, phonon Boltzmann transport with three-phonon scattering and randomly sampled four-phonon processes, after a fit of force constants to given forces (5 atoms, 2,394 three-phonon q-points): 4.6 min on 16 vCPUs (AMD EPYC).", "Together these used 6.7 vCPU-hours."]}}